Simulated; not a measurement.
{"formula": "PdPt3Au", "space_group": "C2/m", "property": "electric field gradients and quadrupole couplings", "method": {"name": "r²SCAN", "program": "our DFT code", "known_error": "These runs use's own PAW data, which differ from the ground state's."}, "notes": ["The gradients are for atoms at rest. Vzz is the tensor's principal value of largest size. A coupling is the size of eQVzz/h, for the isotope's tabulated quadrupole moment Q (Stone, IAEA, INDC(NDS)-0833, 2021). A site's number counts its element's sites in the structure's order.", "Spin–orbit coupling is left out, which can move the gradients at and beside Pt and Au. In our tests it moved some heavy elements' by next to nothing, and Bi's in Bi₂Se₃ by over half."], "caution": "Some of these results are doubtful; see the notes after them.", "values": {"sites": {"Pd": {"Vzz_1e21_V_per_m2": 1.23, "asymmetry": 0.81, "isotope": "105Pd", "quadrupole_coupling_size_MHz": 19.7, "highest_NQR_line_MHz": 5.37}, "Pt1": {"Vzz_1e21_V_per_m2": 3.05, "asymmetry": 0.06}, "Pt2": {"Vzz_1e21_V_per_m2": 4.21, "asymmetry": 0.68}, "Pt3": {"Vzz_1e21_V_per_m2": 3.08, "asymmetry": 0.69}, "Au": {"Vzz_1e21_V_per_m2": -5.47, "asymmetry": 0.14, "Vzz_axis": "towards a neighbouring Pt", "isotope": "197Au", "quadrupole_coupling_size_MHz": 72.3, "highest_NQR_line_MHz": 36.3}}}, "structure": {"cell": {"a": 12.674, "b": 4.762, "c": 5.527, "beta": 108.85}, "sites": [["Pd", "4i", 0.0998, 0, 0.4558], ["Pt", "4i", 0.1004, 0, 0.9577], ["Pt", "4i", 0.2954, 0, 0.3459], ["Pt", "4i", 0.2964, 0, 0.846], ["Au", "4i", 0.4999, 0, 0.2515]], "relaxed_in": "r²SCAN", "starting_structure": "a calculated one from the Alexandria database"}, "ground_state": {"method": "r²SCAN", "program": "our DFT code", "energy_above_hull_meV_per_atom": 79, "magnetic_order": "none"}, "notes_on_the_results": {"notes": ["By Löwdin's projections in our DFT code, Au's d orbitals hold 9.67 electrons, and dxy + dx²−y² − (dxz + dyz)/2 − dz² is +0.03, with z along the axis of Vzz. These counts move charge from anions to cations, so they compare only between sites with like neighbours, and to about 0.03 electron. A positive imbalance makes Vzz more positive, but uneven p orbitals, which aren't counted, often outweigh it.", "The gradient at Pd, Pt1, Pt2 and Pt3 is what is left of large parts that cancel. In our repeats of gradients over 0.3 × 10²¹ V/m² that passed our other checks, our DFT code's and VASP's sizes differed by over a quarter at 3 of 36 sites of Pd.", "The gradient at Au is less sure than the known error says. Those of linear gold(I) were 11 to 38% too small, and those of square-planar gold(III) up to 1.9 mm/s off, most of all where the measured one is near zero.", "At Pd, Pt1, Pt2 and Pt3, a coarser mesh of k-points may change the gradient by up to a quarter, or by 0.04 × 10²¹ V/m² where it is small.", "We haven't compared a gradient at Pt1, Pt2 and Pt3 with measurement, so the known error doesn't cover it.", "Where the asymmetry is near 1, Vzz's sign and axis say little."]}, "run_times": {"this_property": ["Our DFT code, r²SCAN single point with electric field gradients (10 atoms, 2,808 k-points): 2.5 min on 16 vCPUs (Intel Xeon).", "Our DFT code, r²SCAN single point with electric field gradients on a coarser k-mesh as a check (10 atoms, 1,296 k-points): 42 s on 16 vCPUs (Intel Xeon).", "Our DFT code, r²SCAN single point (10 atoms, 576 k-points): 39 s on 16 vCPUs (Intel Xeon).", "Together these used 61 vCPU-minutes."]}}